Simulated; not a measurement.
{"formula": "RbVBP2O8(OH)", "space_group": "P2_1/c", "property": "band gap and magnetic moments under pressure", "method": {"name": "r²SCAN+U (U = 1 eV on V), from cells of slightly less and more volume with the shape and atoms relaxed, at 0 K", "program": "dft", "known_error": "In our tests of r²SCAN on nine mostly stiff crystals without moments, the gap's dE/d ln V was on average 1.0 eV from the measured one and its dE/dP 7 meV per GPa, though a soft crystal's error per GPa can be many times that, and those tests say nothing of a magnet's slopes."}, "notes": ["The remaining notes are on the crystal's structure and ground state.", "In our tests on oxides, the gap in r²SCAN with a U missed measured ones by 0.5 eV on average, and was about as often too wide as too narrow.", "r²SCAN+U can choose the wrong magnetic order, or give one to a crystal that really has none."], "caution": "Some of these results are doubtful; see the notes after them.", "values": {"gap_slope_with_pressure_meV_per_GPa": 3.5, "gap_slope_with_log_volume_eV": -0.13, "least_direct_gap_slope_with_log_volume_eV": -0.13, "log_moment_slope_with_log_volume": 0.04, "hydrostatic_bulk_modulus_GPa": 37.5}, "structure": {"cell": {"a": 9.43, "b": 8.344, "c": 9.708, "beta": 101.94}, "sites": [["Rb", "4e", 0.1886, 0.0999, 0.0644], ["V", "4e", 0.2096, 0.6511, 0.9382], ["H", "4e", 0.4016, 0.0807, 0.5082], ["B", "4e", 0.3341, 0.061, 0.6965], ["P", "4e", 0.0747, 0.5615, 0.2101], ["P", "4e", 0.4211, 0.7414, 0.721], ["O", "4e", 0.0741, 0.5148, 0.808], ["O", "4e", 0.0894, 0.6643, 0.0829], ["O", "4e", 0.1035, 0.6533, 0.3485], ["O", "4e", 0.1896, 0.0789, 0.7257], ["O", "4e", 0.315, 0.0527, 0.5409], ["O", "4e", 0.3513, 0.6314, 0.8128], ["O", "4e", 0.3595, 0.7162, 0.5653], ["O", "4e", 0.4128, 0.2071, 0.7488], ["O", "4e", 0.4112, 0.5806, 0.2649]], "relaxed_in": "r²SCAN+U (U = 1 eV on V)", "starting_structure": "a measured one from the Crystallography Open Database"}, "ground_state": {"method": "r²SCAN+U", "program": "dft", "energy_above_hull_meV_per_atom": 0, "band_gap_eV": 1.58, "magnetic_order": "ferromagnetic", "kind_of_order_is_decided_in_this_method": false}, "notes_on_the_results": {"notes": ["With 2% less and more volume (steps of 0.02 in ln V), and the shape and atoms relaxed, in the same magnetic order, the pressure changes by +0.75 and −0.75 GPa, which is a bulk modulus of 37.5 GPa. Each 1% of volume changes a by 0.27%, b by 0.61% and c by 0.25%, and the angles too.", "The r²SCAN+U gap changes by +2 meV when squeezed and by −3 meV when stretched, so dE/d ln V is −0.13 eV and dE/dP is 3.5 meV per GPa.", "The gap stays direct, so the least direct gap has nearly the same slope.", "The integral of the spin density's size, which is 0.14 μB per atom, changes by −0.10% when squeezed and by +0.07% when stretched, so d ln m/d ln V is 0.04. The net moment doesn't change.", "A slope of under 1 eV in the volume is within the method's error, so even its sign is unsure.", "The remaining notes are on the crystal's structure and ground state.", "The magnetic order is undecided, since the lowest states are too close to rank with confidence."]}, "run_times": {"this_property": ["r²SCAN+U relaxation in a fixed cell, 9 runs (60 atoms, 54 k-points, spin-polarised): from 2.8 min (8 steps) to 9.1 min (10 steps) on 16 vCPUs, summing to 42 min.", "r²SCAN+U single point with band energies, 3 runs (60 atoms, 54 k-points, bands at 22 k-points, spin-polarised): 92 s to 2.5 min each on 16 vCPUs (Intel Xeon), summing to 6.3 min.", "Together these used 13 vCPU-hours."]}}